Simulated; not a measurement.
{"formula": "CaPt2O6", "space_group": "P-31m", "property": "electric field gradients and quadrupole couplings", "method": {"name": "r²SCAN", "program": "dft", "known_error": "In our tests on 74 crystals, none a known magnet or with a U, 83 quadrupole couplings lay typically 10% from the measured ones, but small ones can be far off, and in four salts with nearly degenerate d orbitals Fe's Mössbauer splittings were mostly 1.6 to 3 times too large."}, "notes": ["The gradients are for atoms at rest. Vzz is the tensor's principal value of largest size. A coupling is the size of eQVzz/h, for the isotope's tabulated quadrupole moment Q (Stone, IAEA, INDC(NDS)-0833, 2021).", "Spin–orbit coupling is left out, which can move the gradients at and beside Pt. In our tests it moved some heavy elements' by next to nothing, and Bi's in Bi₂Se₃ by over half.", "The gradients are those of the magnetic state, whose order, uneven filling of the orbitals or slight distortion can give a site a gradient or an asymmetry that the structure's symmetry forbids. Where it makes a site's atoms differ, the largest is given. An NQR line leaves out the hyperfine field of that order, which would split it.", "The remaining notes are on the crystal's structure and ground state.", "Without a U, r²SCAN can turn an insulating oxide or halide with moments into a metal.", "The magnetic orders were compared without spin–orbit coupling, which is strong on Pt, and can change which is lowest.", "r²SCAN can give a metal moments that are too large, or that the real one lacks, and can choose the wrong order."], "caution": "Some of these results are doubtful; see the notes after them.", "values": {"sites": {"Ca": {"Vzz_1e21_V_per_m2": -0.95, "asymmetry": 0.0, "isotope": "43Ca", "quadrupole_coupling_size_MHz": 0.939, "highest_NQR_line_MHz": 0.201}, "Pt": {"Vzz_1e21_V_per_m2": null}, "O": {"Vzz_1e21_V_per_m2": -10.0, "asymmetry": 0.67, "Vzz_axis": "at 88° to its shortest bond (to Pt)", "isotope": "17O", "quadrupole_coupling_size_MHz": 6.2, "highest_NQR_line_MHz": 1.73}}}, "structure": {"cell": {"a": 5.222, "c": 4.921}, "sites": [["Ca", "1a", 0, 0, 0], ["Pt", "2d", "1/3", "2/3", 0.5], ["O", "6k", 0.3639, 0, 0.2847]], "relaxed_in": "r²SCAN", "starting_structure": "a calculated one from the Alexandria database"}, "ground_state": {"method": "r²SCAN", "program": "dft", "energy_above_hull_meV_per_atom": 80, "magnetic_order": "ferromagnetic"}, "notes_on_the_results": {"notes": ["In 10²¹ V/m², Vzz comes out as −0.31 (asymmetry 0.00) at Pt. That isn't given as a value, since it's what is left of large parts that cancel, on which our codes have disagreed.", "By Löwdin's projections, O's p orbital along the axis of Vzz holds 1.76 electrons, and the two across it 1.55 each on average. These counts move charge from anions to cations, so they compare only between sites with like neighbours, and to about 0.03 electron. In our tests such counts followed large changes of a gradient, but not always those of about 10%.", "At Ca, a coarser mesh of k-points may change the gradient by up to a quarter, or by 0.04 × 10²¹ V/m² where it is small.", "The remaining notes are on the crystal's structure and ground state.", "The Pt ions lie on a symmetry axis and, by a rough count from the net moment, may have their d level partly filled. Uniform strains that split it led to no clearly lower state, but no run started from a Jahn–Teller distortion that alternates from ion to ion. So r²SCAN could have missed a gap that needs such a distortion, or an order of the orbitals or charges.", "Spin–orbit coupling takes the ground state's density of states at the Fermi level from 0.63 to 0.79 per eV per atom. So large a change may come from a sharp peak, and is then unreliable."]}, "run_times": {"this_property": ["r²SCAN single point with electric field gradients, 2 runs (9 atoms, spin-polarised): 31 s (1,872 k-points) and 55 s (4,116 k-points) on 16 vCPUs (AMD EPYC).", "r²SCAN single point (9 atoms, 10×10×10 k-mesh, spin-polarised): 32 s on 16 vCPUs (AMD EPYC).", "Together these used 31 vCPU-minutes."]}}